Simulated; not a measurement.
{"formula": "Ca3(BH4)3(BO3)", "space_group": "Cmc2_1", "property": "electric field gradients and quadrupole couplings", "method": {"name": "r²SCAN", "program": "dft", "known_error": "In our tests on 74 crystals, 83 quadrupole couplings of various elements lay typically 10% from the measured ones, and within 25% four times in five, though small ones can be far off."}, "notes": ["The gradients are for atoms at rest. Vzz is the tensor's principal value of largest size. A coupling is the size of eQVzz/h, for the isotope's tabulated quadrupole moment Q (Stone, IAEA, INDC(NDS)-0833, 2021). A site's number counts its element's sites in the structure's order.", "Our tests had no ²H. Where water or a CH₃, NH₃ or NH₄ group turns, a measured coupling is an average, and can be far smaller.", "The remaining notes are on the crystal's structure and ground state.", "The gap in r²SCAN is typically 20 to 30% too narrow, by our tests."], "caution": "Some of these results are doubtful; see the notes after them.", "values": {"sites": {"Ca1": {"Vzz_1e21_V_per_m2": -6.11, "asymmetry": 0.73, "isotope": "43Ca", "quadrupole_coupling_size_MHz": 6.02, "highest_NQR_line_MHz": 1.22}, "Ca2": {"Vzz_1e21_V_per_m2": -5.35, "asymmetry": 0.29, "isotope": "43Ca", "quadrupole_coupling_size_MHz": 5.28, "highest_NQR_line_MHz": 1.12}, "H1": {"Vzz_1e21_V_per_m2": 1.72, "asymmetry": 0.2, "isotope": "2H", "quadrupole_coupling_size_MHz": 0.119, "highest_NQR_line_MHz": 0.095}, "H2": {"Vzz_1e21_V_per_m2": 1.82, "asymmetry": 0.04, "isotope": "2H", "quadrupole_coupling_size_MHz": 0.126, "highest_NQR_line_MHz": 0.095}, "H3": {"Vzz_1e21_V_per_m2": 1.81, "asymmetry": 0.09, "isotope": "2H", "quadrupole_coupling_size_MHz": 0.125, "highest_NQR_line_MHz": 0.097}, "H4": {"Vzz_1e21_V_per_m2": 1.88, "asymmetry": 0.11, "isotope": "2H", "quadrupole_coupling_size_MHz": 0.13, "highest_NQR_line_MHz": 0.101}, "H5": {"Vzz_1e21_V_per_m2": 1.74, "asymmetry": 0.05, "isotope": "2H", "quadrupole_coupling_size_MHz": 0.12, "highest_NQR_line_MHz": 0.092}, "H6": {"Vzz_1e21_V_per_m2": 1.77, "asymmetry": 0.18, "isotope": "2H", "quadrupole_coupling_size_MHz": 0.123, "highest_NQR_line_MHz": 0.097}, "H7": {"Vzz_1e21_V_per_m2": 1.81, "asymmetry": 0.11, "isotope": "2H", "quadrupole_coupling_size_MHz": 0.125, "highest_NQR_line_MHz": 0.097}, "B1": {"Vzz_1e21_V_per_m2": 2.7, "asymmetry": 0.02, "Vzz_axis": "at 87° to its shortest bond (to O)", "isotope": "11B", "quadrupole_coupling_size_MHz": 2.65, "highest_NQR_line_MHz": 1.33}, "B2": {"Vzz_1e21_V_per_m2": 0.26, "asymmetry": 1.0, "isotope": "11B", "quadrupole_coupling_size_MHz": 0.259, "highest_NQR_line_MHz": 0.15}, "B3": {"Vzz_1e21_V_per_m2": 0.186, "asymmetry": 0.52, "Vzz_axis": "at 80° to the line to its nearest atom, an H", "isotope": "11B", "quadrupole_coupling_size_MHz": 0.182, "highest_NQR_line_MHz": 0.095}, "O1": {"Vzz_1e21_V_per_m2": -5.4, "asymmetry": 0.66, "isotope": "17O", "quadrupole_coupling_size_MHz": 3.34, "highest_NQR_line_MHz": 0.936}, "O2": {"Vzz_1e21_V_per_m2": -5.14, "asymmetry": 0.68, "isotope": "17O", "quadrupole_coupling_size_MHz": 3.18, "highest_NQR_line_MHz": 0.887}}}, "structure": {"cell": {"a": 8.937, "b": 7.999, "c": 11.748}, "sites": [["Ca", "4a", 0, 0.0793, 0], ["Ca", "8b", 0.2318, 0.2217, 0.2684], ["H", "4a", 0, 0.3508, 0.7928], ["H", "4a", 0, 0.4105, 0.3339], ["H", "8b", 0.1088, 0.4879, 0.1932], ["H", "8b", 0.1245, 0.2405, 0.4523], ["H", "8b", 0.1623, 0.3356, 0.979], ["H", "8b", 0.1799, 0.1238, 0.5945], ["H", "8b", 0.2442, 0.3575, 0.5643], ["B", "4a", 0, -0.001, 0.7758], ["B", "4a", 0, 0.4931, 0.754], ["B", "8b", 0.2235, 0.2213, 0.5216], ["O", "4a", 0, 0.1233, 0.1932], ["O", "8b", 0.1329, 0.0485, 0.8241]], "relaxed_in": "r²SCAN", "starting_structure": "a calculated one from the Materials Project"}, "ground_state": {"method": "r²SCAN", "program": "dft", "energy_above_hull_meV_per_atom": 0, "magnetic_order": "none"}, "notes_on_the_results": {"notes": ["By Löwdin's projections, B1's p orbital along the axis of Vzz holds 0.57 electrons, and the two across it 0.65 each on average; B2's p orbital along the axis of Vzz holds 0.91 electrons, and the two across it 0.94 each on average; B3's p orbital along the axis of Vzz holds 0.93 electrons, and the two across it 0.93 each on average. These counts move charge from anions to cations, so they compare only between sites with like neighbours, and to about 0.03 electron. In our tests an imbalance of under 0.2 electron followed the gradient poorly.", "Where the asymmetry is near 1, Vzz's sign and axis say little."]}, "run_times": {"this_property": ["r²SCAN single point with electric field gradients (44 atoms, 100 k-points): 13 s on 16 vCPUs (AMD EPYC).", "r²SCAN single point (44 atoms, 100 k-points): 20 s on 16 vCPUs (AMD EPYC).", "Together these used 8.8 vCPU-minutes."]}}